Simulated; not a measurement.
{"film": "amorphous In–Ga–Zn oxide (In:Ga:Zn = 2:1:3)", "defect": "an oxygen vacancy", "method": "Plane-wave PAW DFT in VASP 6.6.1, with the potentials In_d, Ga_d_GW, Zn, O and H, at 450 eV, in a periodic amorphous cell of about 72 metal atoms, made self-consistent at the one k-point (¼, ¼, ¼). Each run begins with a rough one in PBEsol, which in a charged cell gives a BRMIX warning, as it starts from neutral atoms. Every run is a single point at a structure that r²SCAN relaxed in our DFT code, in a cell that a learned potential had quenched. A defect's structure is a minimum from a search about one site. It needn't be the lowest there, nor its charge the stable one. The cell has one defect for about 100 O, and a uniform background cancels any charge. Its O are matched to the perfect film's by the least movement, which also names any vacant site, and a distance from the defect is from the nearest of that site and its H. r²SCAN and LAK are meta-GGAs, and HSE06 is a screened hybrid. A quadrupole coupling, as NMR sees it, is C_Q = eQV_zz/h, where V_zz is the largest principal value in size of the electric field gradient at the nucleus, with the atoms at rest and no spin. η is that tensor's asymmetry, from 0 to 1, and near 1 the sign of C_Q means little. Q is 2.85783 for ²H, −25.58 for ¹⁷O, 772 for ¹¹⁵In, 107 for ⁷¹Ga and 122 for ⁶⁷Zn, in mb (Pyykkö, Mol. Phys. 116, 1328, 2018), the last good to 8%. The cores are frozen, so their polarisation is left out. The atoms described are any H, any hydroxyl's O, the nearest metal to any H on metal and, where electrons are trapped, the nearby metal or pair of metals whose spheres gain most s electrons in r²SCAN. Beside an H, those must also match the metals that hold the electrons in our DFT code. If that leaves no O or no metal, the most changed one is added, which is that within 4 Å whose 1s level the defect moves most, up or down. In, Ga and Zn count as bonded to O within 2.65, 2.35 and 2.5 Å, and to H within 2.45, 2.2 and 2.25, and H to O within 1.3.", "film's_making": "The film is modelled by 7 cubic, periodic and stoichiometric cells of 162 atoms, with no surface and no hydrogen of their own. A learned potential cooled each from a melt, at 10 K/ps from 1,900 to 700 K, at no pressure. 3 more of this film's cells were dropped for beginning to crystallise. r²SCAN relaxed the cells to zero pressure, though a cube keeps a shear stress of about 1 GPa, and aged them: it put a vacancy (neutral, and +2) or a proton at each O, or a hydride beside each metal atom, relaxed, undid that and relaxed again, and kept any form that was over 0.04 eV lower with no O–O or metal–metal bond. A wider search can still find lower ones. A sputtered or ALD film isn't made so, and its structure may differ.", "known_errors": "Against PySCF's r²SCAN with all electrons in 11 small molecules, the gradients at In, Ga and Zn were on average 10 to 12% too small with the usual potentials, and 2 to 4% with semicore ones, which free the next s and p shells. With either they were about 4% too small at O, and 3% too large at H. In four cells of amorphous InGaZnO₄, semicore potentials raised In's by 10%, Ga's by 9% and Zn's by 4%. No value here is corrected for that. In five defects' cells with the usual potentials, a cutoff of 600 eV or four k-points moved an element's in r²SCAN by under 1% on average. No larger cell was tried, and no second code has repeated a film.", "lab_check": "Against seven measured couplings of Zn, Ga and O in crystalline oxides and hydroxides, r²SCAN's median miss was 20%, which misses our bar of 15%, LAK's 20% and HSE06's 18%. r²SCAN's were 20 to 26% too small at three Ga, 43% at the one Zn, and up to 17% too large at three O. With semicore potentials, which we tried afterwards, its median miss was 18%. We found none at In or H, or in a film.", "series": "Quadrupole couplings: oxygen vacancies in amorphous In–Ga–Zn oxide (In:Ga:Zn = 2:1:3)", "cell": {"name": "cell 5, site 106", "atoms_with_no_defect": "In24 Ga12 Zn36 O90", "side_Å": 12.71, "film's_density_g/cm³": 6.06}, "charge": "+2", "metals_about_the_vacant_site_in_the_perfect_film": "In3Zn", "atoms_within_4_Å_of_the_defect_or_described_below,_by_their_numbers_in_this_cell,_xyz_in_Å": "the vacant site: 0.00 0.00 0.00; O 83: -0.61 -1.61 0.91; In 10: -1.67 -1.04 -0.78; In 11: 1.62 -1.53 0.90; O 105: 1.23 0.19 2.11; O 137: -1.86 1.04 -1.22; O 119: 0.66 0.46 -2.56; In 20: -0.69 0.73 2.49; Zn 38: 1.47 1.85 -1.52; O 134: -1.08 2.42 1.35; O 72: 2.65 -1.42 -0.98; O 132: 0.10 -2.58 -1.96; Zn 54: -1.19 2.89 -1.36; O 142: -2.57 -0.08 2.42; In 17: 1.55 -1.37 -2.90; O 117: 3.16 1.60 -0.56; O 110: 0.66 3.51 -0.83; O 141: -2.30 -1.18 -2.78; Ga 26: -0.74 -3.42 1.58; O 74: 3.63 -0.33 1.32; In 1: -1.21 0.58 -3.64; O 102: -3.80 -0.79 -0.26; Zn 68: 3.18 1.75 1.42; O 156: 0.93 -3.78 0.70", "about_this_form": ["The film doesn't go back once this defect is undone, so its changes include a lasting rearrangement."], "nuclei": [{"nucleus": "¹⁷O of atom 83", "is": "the most changed O within 4 Å", "neighbours_(and_how_many_O_each_metal_has)": "Ga at 1.93 Å (4 O), In at 2.08 Å (5 O), In at 2.23 Å (6 O)", "from_the_defect_Å": 1.95, "in_the_perfect_film": "Ga at 1.88 Å (5 O), In at 2.19 Å (6 O), In at 2.22 Å (6 O), In at 2.29 Å (6 O)", "moved_from_there_Å": 1.4, "in_the_perfect_film_in_r²SCAN": {"C_Q_MHz": -3.37, "η": 0.96}, "C_Q_MHz": {"r²SCAN": 5.14, "LAK": 4.94, "HSE06": 5.31}, "η": {"r²SCAN": 0.82, "LAK": 0.82, "HSE06": 0.84}}, {"nucleus": "¹¹⁵In of atom 17", "is": "the most changed metal within 4 Å", "neighbours": "O at 2.07, 2.11, 2.12, 2.22 and 2.52 Å; nearest metal Zn at 3.02 Å", "from_the_defect_Å": 3.57, "in_the_perfect_film": "O at 2.07, 2.18, 2.18, 2.19 and 2.25 Å; nearest metal Zn at 3.15 Å", "moved_from_there_Å": 0.41, "in_the_perfect_film_in_r²SCAN": {"C_Q_MHz": 230, "η": 0.71}, "C_Q_MHz": {"r²SCAN": -227, "LAK": -226, "HSE06": -242}, "η": {"r²SCAN": 0.63, "LAK": 0.62, "HSE06": 0.62}}], "other_atoms_within_4_Å": {"columns": "the atom (and its neighbours), its distance from the defect in Å, C_Q in MHz in the perfect film in r²SCAN, the same here in r²SCAN, LAK and HSE06, and η here in r²SCAN", "rows": ["In 10 (5 O, was 4 O) 2.11 -275 -318 -313 -338 0.50", "In 11 (6 O) 2.41 -171 -166 -165 -175 0.61", "O 105 (In3, was In3Zn) 2.45 -2.17 3.68 3.43 3.93 0.55", "O 137 (In2Zn2) 2.46 3.29 3.46 3.27 3.58 0.86", "O 119 (In2Zn) 2.68 3.37 4.92 4.55 5.18 0.28", "In 20 (4 O, was 6 O) 2.69 112 -230 -229 -245 0.08", "Zn 38 (4 O) 2.81 -10.6 19.5 20.3 20.2 0.73", "O 134 (In3) 2.97 5.76 4.71 4.33 5.00 0.05", "O 72 (In2GaZn) 3.16 -2.17 1.64 1.55 1.81 0.89", "O 132 (In2Zn2, was InZn2) 3.24 4.08 1.80 1.73 1.90 0.39", "Zn 54 (4 O) 3.41 19.5 -16.5 -16.9 -17.1 0.36", "O 142 (InGaZn) 3.53 4.13 5.30 -4.91 5.53 0.97", "O 117 (GaZn3) 3.59 -2.21 -2.64 -2.57 -2.76 0.59", "O 110 (InZn3) 3.66 2.54 2.46 2.39 2.54 0.93", "O 141 (In2Zn2) 3.80 -2.84 -2.68 -2.54 -2.76 0.68", "Ga 26 (4 O, was 5 O) 3.84 -28.6 23.6 23.7 24.4 0.42", "O 74 (In3GaZn, was In2Ga) 3.88 5.77 -1.98 -1.93 -2.04 0.59", "In 1 (7 O, was 6 O) 3.88 124 -181 -181 -190 0.89", "O 102 (In2GaZn) 3.89 2.76 2.45 2.32 2.58 0.25", "Zn 68 (4 O) 3.89 20.9 21.9 22.4 22.3 0.61", "O 156 (InGaZn2) 3.95 2.40 1.77 1.71 1.84 0.70"]}, "run_times": ["r²SCAN ground state, with core levels and field gradients, in VASP, 2 runs (161 to 162 atoms): 600 to 747 s each on 16 vCPUs (AMD EPYC).", "LAK ground state, with core levels and field gradients, in VASP (161 atoms): 712 s on 16 vCPUs (AMD EPYC).", "HSE06 ground state, with core levels and field gradients, in VASP (161 atoms): 2,714 s on 16 vCPUs (AMD EPYC)."]}